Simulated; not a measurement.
{"formula": "Ba2InRuO6", "space_group": "Fm-3m", "property": "refractive index and optical absorption", "method": {"name": "r²SCAN by independent particles, moved to HSE06's gap, without excitons, local fields, phonons or spin–orbit coupling", "program": "dft", "known_error": "We have no test on magnets, and in our tests on 54 other crystals with direct gaps over 1.2 eV, it missed the refractive index measured below the gap by 3% on average."}, "notes": ["In a magnet one shift for all transitions is crude, and those within an ion's own shell, which colour many such crystals, are missing. Its magnetic order, with its orbitals, has less symmetry than the given structure, and so adds to any difference between polarisations. Domains, or warmth, would average that part out.", "Spin–orbit coupling, which is left out, may change the gap and this spectrum.", "The onsets share the error of HSE06's gap. In our one test on a magnet of a 4d or 5d metal HSE06's gap was about 2 eV wider than the measured one, and in 44 magnetic insulators of 3d metals it missed by 0.7 eV on average.", "The remaining notes are on the crystal's structure and ground state.", "r²SCAN can choose the wrong magnetic order, or give one to a crystal that really has none."], "caution": "Some of these results are doubtful; see the notes after them.", "values": {"refractive_index_at_long_wavelengths": 2.29, "electronic_permittivity": 5.25, "refractive_index_at_589_nm": 2.43, "abbe_number": null, "onset_of_direct_absorption_at_1_per_μm_eV": 2.95, "onset_above_band_gap_eV": 0.38, "onset_of_direct_absorption_at_10_per_μm_eV": 3.07, "direct_absorption_at_589_nm_per_μm": 0, "efficiency_of_an_ideal_solar_cell_0.5_μm_thick_by_direct_absorption_percent": 5.2}, "structure": {"cell": {"a": 8.216}, "sites": [["Ba", "8c", 0.25, 0.25, 0.25], ["In", "4a", 0, 0, 0], ["Ru", "4b", 0.5, 0.5, 0.5], ["O", "24e", 0.2614, 0, 0]], "relaxed_in": "r²SCAN", "starting_structure": "a calculated one from the Alexandria database"}, "ground_state": {"method": "r²SCAN", "program": "dft", "energy_above_hull_meV_per_atom": 0, "magnetic_order": "antiferromagnetic"}, "notes_on_the_results": {"notes": ["Every transition is moved up by 1.29 eV, which makes the least direct gap 2.71 eV, as in HSE06. The band gap in HSE06 is 2.57 eV, and without phonons nothing is absorbed between the two.", "The transition across r²SCAN's least direct gap is weak: its Kane energy 2|p|²/m is 0.01 eV, as a mean over polarisations. That is summed over the 2 transitions within about 0.03 eV of the lowest. The first transition at that point whose mean Kane energy is 1 eV or more lies 1.64 eV higher.", "The polarisations' onsets lie close together: their spread, from where one reaches 1 per μm to where all do, is 0.03 eV.", "Up to 10 eV, the mean ε₂, smoothed, has peaks of 3.4 at 3.2 eV, 5.8 at 4.5 eV, 3.7 at 5.9 eV and 4.6 at 7.1 eV.", "The mean index rises by 0.1479 from 656 to 486 nm, for an Abbe number of 9.7, which doesn't count, since the crystal absorbs at or near those wavelengths.", "Sunlight (AM1.5G) offers 5.4 mA/cm² above the band gap of 2.57 eV, of which a film 500 nm thick on a mirror, with no reflection at its front, absorbs 2.5 by direct transitions. With only the radiative loss of a perfect absorber with that gap, a film's efficiency would be 5.2%.", "The order of its spins splits polarisations that the given structure makes alike, so the spread of the onsets is unsure, and the birefringence may owe something to that order.", "The remaining notes are on the crystal's structure and ground state.", "Without a U, the gap in r²SCAN of a compound with moments on an open d shell can be several times too narrow.", "The ground state leaves out spin–orbit coupling, which is strong on Ru, and can change or remove the moments, and with them the order and any gap."]}, "run_times": {"this_property": ["HSE06 single point with band energies (20 atoms, 32 k-points, bands at 1 k-point, spin-polarised): 34 s on 16 vCPUs (AMD EPYC).", "r²SCAN single point with independent-particle optics, 2 runs (20 atoms, 150 k-points, spin-polarised): 23 s (1 k-point for the optics, 56 empty bands) and 7.7 min (90 empty bands) on 16 vCPUs (AMD EPYC).", "Together these used 2.3 vCPU-hours."]}}